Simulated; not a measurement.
{"formula": "RbTl(SeH)2", "space_group": "I4/m", "property": "refractive index and optical absorption", "method": {"name": "r²SCAN+rVV10 by independent particles, moved to HSE06's gap, without excitons, local fields, phonons or spin–orbit coupling", "program": "dft", "known_error": "In our tests on 54 crystals with direct gaps over 1.2 eV, it missed the refractive index measured below the gap by 3% on average, while Abbe numbers were about a quarter too high, and absorption near the edge was often only half the measured."}, "notes": ["If p, d or f levels of Tl form a band edge, spin–orbit coupling mixes them, which can brighten a weak or forbidden transition, though not one that parity forbids, and can shrink the spread between polarisations.", "The onsets share the error of HSE06's gap. In our tests on 56 compounds of Tl, Pb or Bi, HSE06 without spin–orbit coupling missed the measured gap by 0.5 eV on average, and was usually too wide.", "Coordinates of k are in the reciprocal axes of the conventional cell.", "The remaining notes are on the crystal's structure and ground state.", "The gap in r²SCAN+rVV10 is typically 20 to 30% too narrow, by our tests.", "With spin–orbit coupling a gap in r²SCAN+rVV10 is usually too narrow, so it needn't be nearer the real one than the gap without."], "caution": "Some of these results are doubtful; see the notes after them.", "structure": {"cell": {"a": 7.863, "c": 9.012}, "sites": [["Rb", "4d", 0, 0.5, 0.25], ["Tl", "4e", 0, 0, 0.2218], ["H", "8h", 0.2432, 0.4131, 0], ["Se", "8h", 0.2239, 0.7543, 0]], "relaxed_in": "r²SCAN+rVV10", "starting_structure": "a calculated one, made by putting other elements into a structure from the Materials Project or the Crystallography Open Database and relaxing it with the learned potential PET-OMat"}, "values": {"refractive_index_at_long_wavelengths": 2.36, "electronic_permittivity": 5.57, "refractive_index_at_589_nm": 2.57, "refractive_index_at_589_nm_by_polarisation": {"across c": 2.61, "along c": 2.5}, "birefringence_at_long_wavelengths": 0.096, "birefringence_at_589_nm": 0.101, "abbe_number": null, "onset_of_direct_absorption_at_1_per_μm_eV": 2.76, "onset_above_band_gap_eV": 0.43, "onset_of_direct_absorption_at_10_per_μm_eV": 3.34, "direct_absorption_at_589_nm_per_μm": 0, "efficiency_of_an_ideal_solar_cell_0.5_μm_thick_by_direct_absorption_percent": 7.9}, "ground_state": {"method": "r²SCAN+rVV10", "program": "dft", "energy_above_hull_meV_per_atom": 10, "magnetic_order": "none"}, "notes_on_the_results": {"notes": ["Every transition is moved up by 0.36 eV, which makes the least direct gap 2.33 eV, as in HSE06. That is also its band gap.", "The transition across r²SCAN+rVV10's least direct gap, at the zone-boundary point k = (0, 0, 1), is forbidden or nearly so: its Kane energy 2|p|²/m is under 0.01 eV. The first transition at that point whose mean Kane energy is 1 eV or more lies 0.18 eV higher.", "Direct absorption that is under 1 per μm, but can still matter in a thick piece, begins at the least direct gap of 2.33 eV.", "Some polarisation reaches 1 per μm at 2.55 eV, and at 2.97 eV all of them do, a spread of 0.42 eV. By axis, it is first reached at 2.97 eV across c and 2.55 eV along c.", "Up to 9 eV, the mean ε₂, smoothed by 0.1 eV, has a peak of 11 at 4.0 eV.", "The mean index rises by 0.2256 from 656 to 486 nm, for an Abbe number of 7.0, which doesn't count, since the crystal absorbs at or near those wavelengths.", "Sunlight (AM1.5G) offers 8.5 mA/cm² above the band gap of 2.33 eV, of which a film 500 nm thick on a mirror, with no reflection at its front, absorbs 4.2. With only the radiative loss of a perfect absorber with that gap, a film's efficiency would be 7.9%.", "Spin–orbit coupling, which is left out, narrows the least direct gap by 0.25 eV, and may move the onsets by as much. The absorption at 589 nm could then be much stronger."]}, "run_times": {"this_property": ["HSE06 single point (12 atoms, 32 k-points): 13 s on 16 vCPUs (Intel Xeon).", "r²SCAN+rVV10 single point with independent-particle optics (12 atoms, 4×4×4 k-mesh, 108 bands, k·p interpolation between the k-points): 57 s on 4 vCPUs (Intel Xeon).", "r²SCAN+rVV10 single point with independent-particle optics (12 atoms, 4×4×4 k-mesh, 1 k-point for the optics, 21 empty bands): 34 s on 4 vCPUs (Intel Xeon).", "Together these used 9.5 vCPU-minutes."]}}